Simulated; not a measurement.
{"formula": "GdGa", "space_group": "Cmcm", "property": "relaxed structure and formation energy", "method": {"name": "r²SCAN", "program": "dft", "known_error": "On alloys and other crystals with few anions or none in our tests, it missed measured formation enthalpies by 0.05 eV per atom and volumes by 1.5% on average. Its competing phases and elements may have used one too. Put on one zero, their energies agreed within 0.13 meV per atom in nine of ten, but about one magnetic run in fifty ended in another state."}, "notes": ["A learned potential took the relaxation's first steps, and DFT finished it. No distortion of lower symmetry was looked for, except any that an order of spins or orbitals brings, so the crystal may be unstable against one.", "The hull is built from a list of measured and predicted phases of these elements, in the same method. Most of those were relaxed by a learned potential and then loosely by DFT, which in a few left the potential's cell as it was.", "The states at the Fermi level are averaged over about 0.1 eV.", "The formation energy is relative to ferromagnetic hcp Gd and α-Ga.", "The relaxed crystal is itself among the listed phases, one from the Materials Project.", "r²SCAN can choose the wrong magnetic order in a metal."], "values": {"formation_energy_eV_per_atom": -0.704, "energy_above_hull_meV_per_atom": 0, "cohesive_energy_eV_per_atom": 4.13, "band_gap_eV": 0.0, "states_at_fermi_level_per_eV_per_atom": 0.65, "unenhanced_sommerfeld_coefficient_mJ_per_K2_per_mol_of_atoms": 1.53, "density_g_per_cm3": 7.72, "volume_Å3_per_atom": 24.4, "magnetic_order": "ferromagnetic", "kind_of_order_is_decided_in_this_method": true, "net_moment_μB_per_formula_unit": 7.66, "dimensions_of_bonding": 3, "is_polar": false, "nearest_neighbours_Å": {"Ga–Ga": 2.58, "Gd–Ga": 3.08}, "neighbours": {"Gd": "7 Ga (4 at 3.08, 1 at 3.18 and 2 at 3.19 Å) and 6 Gd (4 at 3.78 and 2 at 3.81 Å)", "Ga": "2 Ga at 2.58 Å (106° apart) and 7 Gd (4 at 3.08, 1 at 3.18 and 2 at 3.19 Å)"}, "lowest_mixture_of_other_formulas": [{"formula": "Gd3Ga4", "space_group": "Immm", "share_of_atoms": 0.583, "formation_energy_eV_per_atom": -0.728, "structure_is_by_analogy": true}, {"formula": "Gd3Ga2", "space_group": "P4_2/mnm", "share_of_atoms": 0.417, "formation_energy_eV_per_atom": -0.586, "structure_is_by_analogy": true}], "energy_above_that_mixture_meV_per_atom": -36}, "structure": {"cell": {"a": 4.252, "b": 11.096, "c": 4.137}, "sites": [["Gd", "4c", 0, 0.1442, 0.25], ["Ga", "4c", 0, 0.4304, 0.25]], "relaxed_in": "r²SCAN", "before_relaxation": {"source": "a calculated one from the Materials Project", "space_group": "Cmcm", "cell": {"a": 4.254, "b": 11.076, "c": 4.143}, "sites": [["Gd", "4c", 0, 0.1441, 0.25], ["Ga", "4c", 0, 0.4303, 0.25]]}}, "measured": ["The measured magnetic order is ferromagnetic, at low temperature (quoted by Biswas et al., arXiv:2410.22504, 2024).", "The measured ordered moment of its Gd atoms is 6.7 ± 0.4 μB, at 3.6 K, by neutron diffraction, on a powder (Susilo et al., Hyperfine Interactions, 2014).", "The measured Curie temperature is 183 K (quoted by Susilo et al., Journal of Physics: Conference Series, 2012).", "A real order can be non-collinear, or repeat over a longer distance than any of the few arrangements that are calculated.", "An ordered moment that is measured by neutrons includes the orbital part, and in an antiferromagnet is lowered by zero-point fluctuations of the spins, while a calculated one is the spin within a sphere."], "notes_on_the_results": {"notes": ["The Gd₃Ga₂ in the mixture lies 15 meV per atom below a measured form, which is in space group I4/mcm (COD 1523120).", "Learned potentials relaxed some other structures of this formula and put them higher, and DFT didn't calculate them, so one may still be lower. Of those with another symmetry than this one, the nearest are in space groups Pm-3m and P4/mmm, and are estimated to lie about 115 and 115 meV per atom higher."]}, "run_times": {"relaxation_and_ground_state": ["r²SCAN single point, 9 runs (spin-polarised): from 9 s (4 atoms, 120 k-points) to 38 s (8 atoms, 240 k-points, light settings) on 4 vCPUs, summing to 2.6 min.", "r²SCAN single point, 7 runs (spin-polarised): from 9 s (8 atoms, 288 k-points, light settings) to 26 s (8 atoms, 1,024 k-points) on 16 vCPUs (AMD EPYC), summing to 1.7 min.", "r²SCAN relaxation, 4 runs (spin-polarised): from 13 s (4 atoms, 400 k-points, 6 steps) to 37 s (4 atoms, 2,048 k-points, 6 steps) on 16 vCPUs (AMD EPYC), summing to 82 s.", "r²SCAN single point with band energies (4 atoms, 2,048 k-points, bands at 347 k-points, spin-polarised): 24 s on 16 vCPUs (AMD EPYC).", "Together these used 66 vCPU-minutes."]}}